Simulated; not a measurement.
{"formula": "C12H12CdI2N2", "space_group": "C2/c", "property": "spin–orbit splittings at the band edges", "method": {"name": "r²SCAN with spin–orbit coupling", "program": "dft", "known_error": "In our tests on 11 semiconductors with no atom heavier than tellurium, r²SCAN's split-off energies were typically 5% under the measured ones (in Carrier and Wei, arXiv:cond-mat/0403409), while its gaps are usually too narrow, and its spin splittings have had only one test against measurement (Sakano et al., arXiv:1205.3005)."}, "notes": ["The bands, and so the gap, were made self-consistent with spin–orbit coupling, with no atom moved.", "The crystal has an inversion, which with time reversal keeps every level twofold, so no band's spins are split.", "Coordinates of k are in the reciprocal axes of the conventional cell.", "The remaining notes are on the crystal's structure and ground state.", "The gap in r²SCAN+rVV10 is typically 20 to 30% too narrow, by our tests.", "With spin–orbit coupling a gap in r²SCAN+rVV10 is usually too narrow, so it needn't be nearer the real one than the gap without."], "structure": {"cell": {"a": 18.161, "b": 10.051, "c": 7.791, "beta": 99.37}, "sites": [["N", "8f", 0.0624, 0.2339, 0.3724], ["H", "8f", 0.0446, 0.0986, 0.8456], ["H", "8f", 0.1431, 0.3389, 0.5318], ["H", "8f", 0.1561, 0.0866, 0.0674], ["H", "8f", 0.2183, 0.1149, 0.8298], ["H", "8f", 0.2264, 0.4265, 0.3271], ["H", "8f", 0.2511, 0.2423, 0.7069], ["Cd", "4e", 0, 0.4242, 0.25], ["C", "8f", 0.0338, 0.1154, 0.3172], ["C", "8f", 0.0672, 0.002, 0.8869], ["C", "8f", 0.1234, 0.2397, 0.4929], ["C", "8f", 0.1305, 0.0048, 0.5123], ["C", "8f", 0.161, 0.1279, 0.5675], ["C", "8f", 0.2297, 0.1407, 0.7004], ["I", "8f", 0.0973, 0.3875, 0.9529]], "relaxed_in": "r²SCAN+rVV10", "starting_structure": "a measured one from the Crystallography Open Database"}, "values": {"r²SCAN_gap_without_the_coupling_eV": 2.54, "r²SCAN_gap_with_the_coupling_eV": 2.35, "valence_top_at": "near k = (0.33, 0.42, −0.29)", "conduction_bottom_at": "zone-boundary point k = (1, 0, 0)", "valence_spin_splitting_meV": 0, "valence_spin_splitting_coefficient_α_eV_Å": 0, "conduction_spin_splitting_meV": 0, "conduction_spin_splitting_coefficient_α_eV_Å": 0}, "ground_state": {"method": "r²SCAN+rVV10", "program": "dft", "energy_above_hull_meV_per_atom": 145, "magnetic_order": "none"}, "notes_on_the_results": {"notes": ["Without the coupling, neither edge is a threefold level that lies clear of the other bands, so no split-off energy is given."]}, "run_times": {"this_property": ["r²SCAN single point, 2 runs (58 atoms): 10 s (18 k-points) and 15 s (60 k-points) on 16 vCPUs (AMD EPYC).", "r²SCAN single point with band energies, 2 runs (58 atoms, 18 k-points): 20 s (bands at 35 k-points) and 21 s (bands at 43 k-points) on 16 vCPUs (AMD EPYC).", "r²SCAN+SOC single point with band energies (58 atoms, 18 k-points, with a search for the band edges over many further k-points): 33 s on 16 vCPUs (AMD EPYC).", "Together these used 26 vCPU-minutes."]}}